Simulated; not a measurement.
{"formula": "SrPd2Au4", "space_group": "I4/mmm", "property": "orbital make-up of the electronic states", "method": {"name": "r²SCAN, with Löwdin's projections of the states", "program": "our DFT code", "known_error": "In our tests on 61 crystals, our DFT code and VASP agreed within 0.05 eV on a centre and 1 point on a share nine times in ten, but another choice of orbitals often changes a share by 10 to 60% of itself, and typically moves a centre by 0.1 eV, or by 0.3 for an early metal's d and 0.7 for a metal's p."}, "notes": ["Our DFT code projects the states on free atoms' orbitals, made orthogonal by Löwdin's method, and our own script averages over energy, so counts and shares are approximate.", "A shell's centre is the mean energy of the middle 80% of its filled states, over all its element's atoms, and its marks are the means around their 10% and 90% points. Its count includes its share of the bonds, so a formally empty shell has one too.", "Energies are from the Fermi level, and states are counted down to −12 eV. A shell may have gaps between its marks, so its centre is a mean and needn't be a level. Weight in a distant band can pull a mark far out, and the centre too.", "Densities of states are of both spins, and are converged to about 5%, except beside narrow peaks and in dips. Those at the Fermi level are averaged over about 0.1 eV, so beside a steep edge they take in its tail.", "The rest of the states lies in shells that aren't named, such as most elements' outer s, or in no orbital, as between the atoms. Most metals' empty p shells aren't projected on, so their neighbours' counts and shares take in part of that weight.", "The empty d shell of Sr is projected on for the shares, and not for the counts.", "The d shell of Sr is wide enough to take in part of the neighbours' states, so its weight at the Fermi level can be too high.", "These states are calculated without spin–orbit coupling, which would split Au 5d."], "structure": {"cell": {"a": 7.03, "c": 5.431}, "sites": [["Sr", "2a", 0, 0, 0], ["Pd", "4d", 0, 0.5, 0.25], ["Au", "8h", 0.3024, 0.3024, 0]], "relaxed_in": "r²SCAN", "starting_structure": "a calculated one from the Alexandria database"}, "values": {"filled_shells": {"Pd 4d": {"electrons_per_atom": 9.5, "centre_eV": -2.1, "lower_mark_eV": -4.6, "upper_mark_eV": -0.7}, "Au 5d": {"electrons_per_atom": 9.8, "centre_eV": -4.16, "lower_mark_eV": -5.5, "upper_mark_eV": -2.1}}, "states_at_the_fermi_level_per_eV_per_atom": 0.33, "mean_states_per_eV_per_atom_in_ranges_from_the_fermi_level": {"−1.5 to 0 eV": 0.9, "−0.3 to 0 eV": 0.45, "0 to 0.3 eV": 0.21, "0 to 1.5 eV": 0.31}, "shares_at_the_fermi_level_percent": {"Pd 4d": 37, "Au 5d": 15, "Sr 4d": 13, "the rest": 36}, "states_at_the_fermi_level_per_eV_per_atom_of_its_element": {"Sr 4d": 0.3, "Pd 4d": 0.42, "Au 5d": 0.084}}, "ground_state": {"method": "r²SCAN", "program": "our DFT code", "energy_above_hull_meV_per_atom": 20, "magnetic_order": "none"}, "notes_on_the_results": {"notes": ["Within 1.5 eV of the Fermi level the density of states, per eV and atom and averaged over about 0.1 eV, is highest (1.29) at the lower end of that range. Within 1.5 eV of the Fermi level it is lowest (0.16) at +0.30 eV."]}, "run_times": {"this_property": ["Our DFT code, r²SCAN single point with density of states, 2 runs (7 atoms, 8×8×8 k-mesh, 15×15×15 k-mesh for the density of states): 15 to 16 s each on 16 vCPUs (AMD EPYC).", "Of these, the runs added for the analysis of the shells (methods run: r²SCAN) used 4.3 vCPU-minutes.", "Of these, the runs added for the analysis of the Fermi level (methods run: r²SCAN) used 4.0 vCPU-minutes.", "A calculation may also rest on runs that weren't added for it."]}}